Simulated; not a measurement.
{"formula": "Rb3Zn2VF9", "space_group": "P-3m1", "property": "electric field gradients and quadrupole couplings", "method": {"name": "r²SCAN+U (U = 1 eV on V)", "program": "dft", "known_error": "In our tests on 74 crystals, none a known magnet or with a U, 83 quadrupole couplings lay typically 10% from the measured ones, but small ones can be far off, and in four salts with nearly degenerate d orbitals Fe's Mössbauer splittings were mostly 1.6 to 3 times too large."}, "notes": ["The gradients are for atoms at rest. Vzz is the tensor's principal value of largest size. A coupling is the size of eQVzz/h, for the isotope's tabulated quadrupole moment Q (Stone, IAEA, INDC(NDS)-0833, 2021). A site's number counts its element's sites in the structure's order.", "The gradients are those of the magnetic state, whose order, uneven filling of the orbitals or slight distortion can give a site a gradient or an asymmetry that the structure's symmetry forbids. Where it makes a site's atoms differ, the largest is given. An NQR line leaves out the hyperfine field of that order, which would split it.", "The remaining notes are on the crystal's structure and ground state.", "In our tests on five chlorides and bromides, the gap in r²SCAN with a U was up to 1.5 eV too narrow. We have tested no fluoride, whose gap may be several eV too narrow.", "r²SCAN+U can choose the wrong magnetic order, or give one to a crystal that really has none."], "caution": "The crystal's structure or ground state is in some doubt; see the notes after the results.", "values": {"sites": {"Rb1": {"Vzz_1e21_V_per_m2": 0.38, "asymmetry": 0.0, "isotope": "87Rb", "quadrupole_coupling_size_MHz": 1.22, "highest_NQR_line_MHz": 0.609}, "Rb2": {"Vzz_1e21_V_per_m2": -0.168, "asymmetry": 0.0, "isotope": "87Rb", "quadrupole_coupling_size_MHz": 0.542, "highest_NQR_line_MHz": 0.271}, "Zn": {"Vzz_1e21_V_per_m2": 0.043, "asymmetry": 0.0, "isotope": "67Zn", "quadrupole_coupling_size_MHz": 0.126, "highest_NQR_line_MHz": 0.038}, "V": {"Vzz_1e21_V_per_m2": -0.021, "asymmetry": 0.0, "Vzz_axis": "along c", "isotope": "51V", "quadrupole_coupling_size_MHz": 0.027, "highest_NQR_line_MHz": 0.006}, "F1": {"Vzz_1e21_V_per_m2": 10.1, "asymmetry": 0.0}, "F2": {"Vzz_1e21_V_per_m2": 8.85, "asymmetry": 0.0}}}, "structure": {"cell": {"a": 5.844, "c": 7.159}, "sites": [["Rb", "1a", 0, 0, 0], ["Rb", "2d", "1/3", "2/3", 0.3329], ["Zn", "2d", "1/3", "2/3", 0.836], ["V", "1b", 0, 0, 0.5], ["F", "3e", 0.5, 0, 0], ["F", "6i", 0.1691, 0.8309, 0.67]], "relaxed_in": "r²SCAN+U (U = 1 eV on V)", "starting_structure": "a calculated one from the Alexandria database"}, "ground_state": {"method": "r²SCAN+U", "program": "dft", "energy_above_hull_meV_per_atom": 1, "magnetic_order": "ferromagnetic", "kind_of_order_is_decided_in_this_method": false}, "notes_on_the_results": {"notes": ["By Löwdin's projections, V's d orbitals hold 3.50 electrons, and dxy + dx²−y² − (dxz + dyz)/2 − dz² is +0.01, with z along the axis of Vzz. These counts move charge from anions to cations, so they compare only between sites with like neighbours, and to about 0.03 electron. A positive imbalance makes Vzz more positive, but uneven p orbitals, which aren't counted, often outweigh it.", "The remaining notes are on the crystal's structure and ground state.", "The magnetic order is undecided, since the lowest states are too close to rank with confidence.", "The gap depends on the order: in r²SCAN+U and on the same k-points, another state, with opposed spins and no net moment, has a gap that is 0.07 eV wider."]}, "run_times": {"this_property": ["r²SCAN+U single point with electric field gradients (15 atoms, 288 k-points, spin-polarised): 18 s on 16 vCPUs (Intel Xeon).", "r²SCAN+U single point (15 atoms, 288 k-points, spin-polarised): 27 s on 16 vCPUs (Intel Xeon).", "Together these used 12 vCPU-minutes."]}}